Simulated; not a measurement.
{"formula": "MgV2O4", "space_group": "C2/c", "property": "effective masses", "method": {"name": "r²SCAN+U without spin–orbit coupling or phonons, as the bare bands' conductivity masses, averaged over each edge's carriers at 300 K", "program": "The DFT code and BoltzTraP2 26.3.1"}, "notes": ["A carrier's mass is the harmonic mean over directions.", "The distance to the next band is the least at one k-point, among the states within 0.1 eV of the edge.", "The masses are averaged over magnetic domains.", "The moments are held in their order, which a real crystal may have lost at 300 K. Another order, even of nearly the same energy, can halve or double a heavy mass.", "These masses can depend strongly on the U, and with the same U two codes differed by a quarter in one of our tests. Real carriers in such a crystal may hop as small polarons, which are left out.", "The remaining notes are on the crystal's structure and ground state.", "In our tests on oxides, the gap in r²SCAN with a U missed measured ones by 0.5 eV on average, and was about as often too wide as too narrow.", "r²SCAN+U can choose the wrong magnetic order, or give one to a crystal that really has none.", "With a U, an order of the d orbitals can distort a crystal far more than it really does."], "caution": "Some of these results are doubtful; see the notes after them.", "values": {"electron_mass_mₑ": 12, "electron_masses_by_direction_mₑ": {"at 13° from a": 7.8, "along b": 10, "at 13° from the normal to the ab plane": 38}, "electron_density_of_states_mass_mₑ": 9.5, "effective_density_of_conduction_states_at_300_K_per_cm3": 7.4e+20, "distance_to_the_next_conduction_band_of_its_spin_eV": 0.02, "hole_mass_mₑ": 5.2, "hole_masses_by_direction_mₑ": {"at 6° from the normal to the bc plane": 4.0, "at 6° from c": 5.8, "along b": 6.4}, "hole_density_of_states_mass_mₑ": 4.6, "effective_density_of_valence_states_at_300_K_per_cm3": 2.4e+20, "distance_to_the_next_valence_band_of_its_spin_eV": 0.09}, "structure": {"cell": {"a": 8.364, "b": 8.391, "c": 5.933, "beta": 134.43}, "sites": [["Mg", "4c", 0.25, 0.25, 0], ["V", "4a", 0, 0, 0], ["V", "4e", 0, 0.3701, 0.25], ["O", "8f", 0.0021, 0.2375, 0.5124], ["O", "8f", 0.2363, 0.0027, 0.9899]], "relaxed_in": "r²SCAN+U (U = 1 eV on V)", "starting_structure": "a calculated one from the Alexandria database"}, "ground_state": {"method": "r²SCAN+U", "program": "dft", "energy_above_hull_meV_per_atom": 64, "magnetic_order": "antiferromagnetic"}, "notes_on_the_results": {"notes": ["The gap of these bands, 1.19 eV, is well under HSE06's, 2.63, but HSE06 can overstate the gaps of such compounds, so either may be the nearer.", "The magnetic cell is twice as large as the crystal's primitive cell. That folds the bands, so the next band can be the same one, brought from another wavevector.", "The remaining notes are on the crystal's structure and ground state.", "The crystal's structure is within 0.1 Å of space group Imma.", "The crystal's relaxation began in space group Imma with 14 atoms in the primitive cell, and didn't keep that symmetry.", "The crystal lies 64 meV per atom above another structure of this formula, one from the Materials Project in space group I4_1/a."], "on_the_method": {"known_error": "We have no test on magnets or on bands as narrow as its electrons' and holes', whose masses depend strongly on the functional and the U, and whose real carriers often hop as small polarons."}}, "run_times": {"this_property": ["r²SCAN+U single point with band energies, 4 runs (28 atoms, 144 k-points, spin-polarised): from 24 s (bands at 99 k-points) to 2.1 min (bands at 320 k-points) on 16 vCPUs (AMD EPYC), summing to 5.9 min.", "BoltzTraP2, band interpolation and Boltzmann transport (28 atoms, 14 bands, 355 irreducible k-points): 7 s on 4 vCPUs (Intel Xeon).", "Together these used 95 vCPU-minutes."]}}